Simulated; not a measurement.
{"formula": "YAgTe2O8", "space_group": "I-4", "property": "band gap", "method": {"name": "HSE06, without phonons or spin–orbit coupling, but for the values that name the coupling", "program": "dft", "known_error": "In our tests on 80 compounds of Cu or Ag, HSE06 missed the measured gap by 0.35 eV on average, and was usually too narrow."}, "notes": ["HSE06's band edges were sought on its k-mesh, at points where the ground state's bands lie at or near their edges, and where its own levels pointed to a narrower gap. So a place that symmetry doesn't fix is usually taken from those bands, and is only rough.", "The change that spin–orbit coupling makes to the gap is from HSE06 made self-consistent with it.", "Coordinates of k are in the reciprocal axes of the conventional cell."], "structure": {"cell": {"a": 5.269, "c": 11.385}, "sites": [["Ag", "2a", 0, 0, 0], ["Y", "2c", 0, 0.5, 0.25], ["Te", "2b", 0, 0, 0.5], ["Te", "2d", 0, 0.5, 0.75], ["O", "8g", 0.1568, 0.2462, 0.4113], ["O", "8g", 0.1779, 0.7422, 0.831]], "relaxed_in": "r²SCAN", "starting_structure": "a calculated one from the Alexandria database"}, "values": {"band_gap_eV": 2.1, "gap_type": "indirect", "valence_top_at": "near k = (0.09, 0.45, 0)", "conduction_bottom_at": "Γ", "least_direct_gap_eV": 2.51, "least_direct_gap_at": "Γ", "band_gap_with_spin_orbit_eV": 2.02, "least_direct_gap_with_spin_orbit_eV": 2.31}, "ground_state": {"method": "r²SCAN", "program": "dft", "energy_above_hull_meV_per_atom": 75, "band_gap_eV": 0.9, "band_gap_with_spin_orbit_eV": 0.82, "magnetic_order": "none"}, "run_times": {"this_property": ["HSE06 single point with band energies, 2 runs (12 atoms): 12 s (32 k-points, bands at 1 k-point) and 30 s (5×5×5 k-mesh, bands at 5 k-points) on 16 vCPUs (AMD EPYC).", "HSE06+SOC single point with band energies (12 atoms, 32 k-points, bands at 1 k-point): 60 s on 16 vCPUs (AMD EPYC).", "Together these used 27 vCPU-minutes."]}}